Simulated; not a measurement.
{"material": "HfO2 with Sn on 6.25% of the cation sites and uncompensated vacancies on 1.56% of the O sites, stress-free", "series": ["HfO2 with 2 Sn on cation sites and n uncompensated anion vacancies, in a cell of 32 formula units, stress-free: the number n changes", "Fluorite oxides with 2 Sn on cation sites and 1 uncompensated anion vacancy, in a cell of 32 formula units, stress-free: the host changes", "HfO2 with 2 X on cation sites and 1 uncompensated anion vacancy, in a cell of 32 formula units, stress-free: the element X changes", "HfO2 with n Sn on cation sites and 1 uncompensated anion vacancy, in a cell of 32 formula units, stress-free: the number n changes"], "method": "Plane-wave PAW DFT in our DFT code, with static nuclei, in a neutral periodic cell of 32 formula units, Hf30Sn2O63. Structures were searched with the learned potential PET-MAD, which also proposed the steps, and relaxed on r²SCAN+rVV10's forces at the k-point (¼, ¼, ¼). Values in r²SCAN, PBEsol and LDA are each relaxed again in that functional, on its own lattice, and HSE06's are single points on the r²SCAN+rVV10 structures. Energies, gaps and charges are taken on four k-points that include Γ, after a search for lower electronic states, which also tries spin in the main method, and in the others if the gap is narrow. A gap is between the last filled and the first empty level there, a defect's included. The smooth cutoff is centred at 570 eV, or 510 eV in HSE06. The cell's edges are free and its angles held, but for the monoclinic phase's own. The polar phase's long axis is a, its polar and spacer layers alternate along b, and its polar axis is c. Space groups are those of the pure oxides. Each phase was tested for a plateau by relaxing its atoms further, towards 0.001 eV/Å, and then its cell if they moved, and any fall of over 0.5 meV per formula unit was kept. The cations are in one fixed quasi-random arrangement. Coordinations are Hoppe's effective ones, with their weighted bond lengths. Uncompensated vacancies were put in one at a time, and r²SCAN+rVV10 tried each on every distinct site of each stress-free phase. The search for the tetragonal phase leans against forms in which Hf and Zr lose their eighth bond, and of two searches for a sevenfold phase, one that keeps it whole is preferred to one that half collapses. Two cells' levels are lined up by the mean electrostatic potential at their O atoms. There is no vibrational, surface or interface energy.", "known_errors": ["The checks against measurements give mean differences, for r²SCAN+rVV10 unless another method is named. Our marks were set beforehand. A value's is in brackets, and changes between compositions or stresses have to be within 50% of their size, with 80% going the right way.", "The polar phase's lattice constants, against measured ones of HfO2 with Ce, Y or Zr and of ZrO2: 0.6% off on 16 values (mark 1%). This met our marks.", "The HSE06 gap, against a film of Hf0.5Zr0.5O2: 6% too high on 1 value (mark 10%). This met our marks.", "The tetragonal phase's energy over the monoclinic's at 0 K, against the heats of that change in hot HfO2 and ZrO2: 28% too high on 2 values (mark 30%); the change is 98% off. This missed our marks.", "Whether the dopants with which one lab found a high remanent polarisation (Y, La, Sr, Ba, Nd, Sm and Er) favour polar over monoclinic HfO2, at 6.25%, more than those with a low one (Al, Ga, In, Mg, Co and Ni): 42 of 42 pairs go the right way. This met our marks. The order within either group wasn't tested.", "Which way HfO2's phases move with more Y, Sr, Ba, Mg or Ce, against experiment: 5 of 6 go the right way. This met our marks. The wrong one is Mg's.", "Other dopants weren't checked, nor the effects of vacancies or strain.", "VASP's r²SCAN+rVV10 differs by 6% on 23 energies (of 36 meV per formula unit on average).", "In undoped crystals, on 33 energies (of 47 meV per formula unit on average), the differences from the RPA are 6% for r²SCAN+rVV10, 33% for r²SCAN, 13% for PBEsol, 35% for LDA and 50% for HSE06.", "A doped cell's stress-free phases are searched twice, the second time harder. So a lower form may remain.", "Another quasi-random arrangement of the dopants changed 84 energies between phases by 24% on average, and 28 meV per formula unit at most."], "doubts": ["Some of these results are doubtful; see the notes after them."], "energy_over_the_polar_phase_meV_per_formula_unit": {"monoclinic (P2₁/c)": {"r²SCAN+rVV10": -32.2, "r²SCAN": -48.2, "PBEsol": -47.2, "LDA": -36.8, "HSE06": -55.4, "methods_agree_on_the_sign": "yes"}, "antipolar orthorhombic (Pbca)": {"r²SCAN+rVV10": -13.5, "r²SCAN": -9.2, "PBEsol": -11.1, "LDA": -13.4, "HSE06": -6.3, "methods_agree_on_the_sign": "yes"}, "tetragonal (P4₂/nmc)": {"r²SCAN+rVV10": 50.8, "r²SCAN": 49.5, "PBEsol": 46.4, "LDA": 43.8, "HSE06": 43.4, "methods_agree_on_the_sign": "yes"}, "non-polar orthorhombic (Pbcn)": {"r²SCAN+rVV10": 53.9, "r²SCAN": 11.5, "PBEsol": 53.4, "LDA": 109.3, "HSE06": -12.5, "methods_agree_on_the_sign": "no"}}, "lowest_of_these": {"r²SCAN+rVV10": "monoclinic", "r²SCAN": "monoclinic", "PBEsol": "monoclinic", "LDA": "monoclinic", "HSE06": "monoclinic"}, "changes": {"from": "HfO2 with Sn on 6.25% of the cation sites, stress-free", "the monoclinic (P2₁/c) phase's energy over the polar phase's, in meV per formula unit": {"r²SCAN+rVV10": 7.5, "r²SCAN": 9.0, "PBEsol": 8.3, "LDA": 7.5, "HSE06": 10.0, "methods_agree_on_the_sign": "yes"}, "the antipolar orthorhombic (Pbca) phase's energy over the polar phase's, in meV per formula unit": {"r²SCAN+rVV10": 5.0, "r²SCAN": 4.8, "PBEsol": 4.3, "LDA": 4.4, "HSE06": 4.8, "methods_agree_on_the_sign": "yes"}, "the tetragonal (P4₂/nmc) phase's energy over the polar phase's, in meV per formula unit": {"r²SCAN+rVV10": -23.0, "r²SCAN": -19.9, "PBEsol": -21.2, "LDA": -19.2, "HSE06": -21.2, "methods_agree_on_the_sign": "yes", "note": "The other case's record lists a doubt on this."}, "the non-polar orthorhombic (Pbcn) phase's energy over the polar phase's, in meV per formula unit": {"r²SCAN+rVV10": 12.1, "r²SCAN": 13.8, "PBEsol": 12.2, "LDA": 10.7, "HSE06": 16.0, "methods_agree_on_the_sign": "yes"}, "the polar phase's gap, in eV": {"r²SCAN+rVV10": -1.42, "r²SCAN": -1.39, "PBEsol": -1.18, "LDA": -1.25, "HSE06": -1.84, "methods_agree_on_the_sign": "yes"}, "the polar phase's last filled and first empty levels, in eV": {"HSE06": [1.63, -0.2]}}, "phases": {"polar orthorhombic (Pca2₁)": {"search": "The last vacancy had 64 distinct sites, and r²SCAN+rVV10 refined 6.", "r²SCAN+rVV10": {"a_b_c_A": [5.243, 5.008, 5.054], "volume_per_cation_site_A3": 33.18, "by_element": {"Sn": {"coordination": 6.0, "bond_A": 2.202, "bader_charge_e": 2.03}, "Hf": {"coordination": 6.7, "bond_A": 2.128, "bader_charge_e": 2.73}, "O": {"coordination": 3.4, "bond_A": 2.129, "bader_charge_e": -1.36}}, "mean_anion_shifts_from_fluorite_A": {"tetragonal_along_a": 0.353, "polar_along_c": 0.278, "antipolar_along_c": 0.287}, "rms_shift_from_the_pure_phase_A": 0.07}, "r²SCAN": {"a_b_c_A": [5.261, 5.022, 5.07]}, "PBEsol": {"a_b_c_A": [5.241, 5.01, 5.055]}, "LDA": {"a_b_c_A": [5.193, 4.969, 5.009]}, "gap_eV": {"r²SCAN+rVV10": 3.05, "r²SCAN": 3.06, "PBEsol": 2.57, "LDA": 2.56, "HSE06": 3.74}, "lowest_sites_found": [{"what": "anion vacancy", "bonded_sites": ["Hf", "Hf", "Sn"], "nearest_dopant_A": 2.0}]}, "monoclinic (P2₁/c)": {"search": "The last vacancy had 64 distinct sites, and r²SCAN+rVV10 refined 6.", "r²SCAN+rVV10": {"a_b_c_A": [5.264, 5.078, 5.183], "angles_deg": [90.0, 90.0, 98.8], "volume_per_cation_site_A3": 34.23, "by_element": {"Sn": {"coordination": 5.4, "bond_A": 2.165, "bader_charge_e": 2.04}, "Hf": {"coordination": 6.7, "bond_A": 2.123, "bader_charge_e": 2.72}, "O": {"coordination": 3.4, "bond_A": 2.125, "bader_charge_e": -1.36}}}, "r²SCAN": {"a_b_c_A": [5.304, 5.105, 5.177], "angles_deg": [90.0, 90.0, 99.0]}, "PBEsol": {"a_b_c_A": [5.276, 5.088, 5.181], "angles_deg": [90.0, 90.0, 99.2]}, "LDA": {"a_b_c_A": [5.218, 5.038, 5.145], "angles_deg": [90.0, 90.0, 99.1]}, "gap_eV": {"r²SCAN+rVV10": 3.05, "r²SCAN": 3.05, "PBEsol": 2.51, "LDA": 2.53, "HSE06": 3.73}, "last_filled_and_first_empty_levels'_shifts_from_the_polar_phase_eV": {"HSE06": [0.04, 0.03]}, "lowest_sites_found": [{"what": "anion vacancy", "bonded_sites": ["Hf", "Hf", "Sn"], "nearest_dopant_A": 2.1}]}, "antipolar orthorhombic (Pbca)": {"search": "The last vacancy had 32 distinct sites, and r²SCAN+rVV10 refined 6.", "r²SCAN+rVV10": {"a_b_c_A": [5.224, 4.982, 5.059], "volume_per_cation_site_A3": 32.91, "by_element": {"Sn": {"coordination": 6.2, "bond_A": 2.215, "bader_charge_e": 2.04}, "Hf": {"coordination": 6.8, "bond_A": 2.131, "bader_charge_e": 2.73}, "O": {"coordination": 3.4, "bond_A": 2.132, "bader_charge_e": -1.36}}}, "r²SCAN": {"a_b_c_A": [5.235, 4.998, 5.075]}, "PBEsol": {"a_b_c_A": [5.224, 4.984, 5.06]}, "LDA": {"a_b_c_A": [5.183, 4.941, 5.014]}, "gap_eV": {"r²SCAN+rVV10": 2.97, "r²SCAN": 2.95, "PBEsol": 2.49, "LDA": 2.51, "HSE06": 3.65}, "last_filled_and_first_empty_levels'_shifts_from_the_polar_phase_eV": {"HSE06": [0.05, -0.05]}, "lowest_sites_found": [{"what": "anion vacancy", "bonded_sites": ["Hf", "Hf", "Sn"], "nearest_dopant_A": 2.0}]}, "tetragonal (P4₂/nmc)": {"search": "The last vacancy had 32 distinct sites, and r²SCAN+rVV10 refined 6.", "r²SCAN+rVV10": {"a_b_c_A": [5.189, 5.06, 5.064], "volume_per_cation_site_A3": 33.24, "by_element": {"Sn": {"coordination": 4.7, "bond_A": 2.097, "bader_charge_e": 2.02}, "Hf": {"coordination": 6.5, "bond_A": 2.128, "bader_charge_e": 2.73}, "O": {"coordination": 3.3, "bond_A": 2.128, "bader_charge_e": -1.36}}, "rms_shift_from_the_pure_phase_A": 0.26, "share_of_Hf_and_Zr_with_eight_bonds_of_those_that_vacancies_allow": 0.5}, "r²SCAN": {"a_b_c_A": [5.215, 5.072, 5.076]}, "PBEsol": {"a_b_c_A": [5.179, 5.061, 5.067]}, "LDA": {"a_b_c_A": [5.12, 5.019, 5.025]}, "gap_eV": {"r²SCAN+rVV10": 3.34, "r²SCAN": 3.38, "PBEsol": 2.75, "LDA": 2.73, "HSE06": 4.08}, "last_filled_and_first_empty_levels'_shifts_from_the_polar_phase_eV": {"HSE06": [-0.03, 0.31]}, "lowest_sites_found": [{"what": "anion vacancy", "bonded_sites": ["Hf", "Hf", "Hf", "Sn"], "nearest_dopant_A": 2.1}]}, "non-polar orthorhombic (Pbcn)": {"search": "The last vacancy had 32 distinct sites, and r²SCAN+rVV10 refined 6.", "r²SCAN+rVV10": {"a_b_c_A": [5.701, 4.901, 5.199], "volume_per_cation_site_A3": 36.32, "by_element": {"Sn": {"coordination": 5.2, "bond_A": 2.136, "bader_charge_e": 2.04}, "Hf": {"coordination": 5.8, "bond_A": 2.077, "bader_charge_e": 2.73}, "O": {"coordination": 2.9, "bond_A": 2.079, "bader_charge_e": -1.37}}}, "r²SCAN": {"a_b_c_A": [5.733, 4.902, 5.22]}, "PBEsol": {"a_b_c_A": [5.707, 4.905, 5.199]}, "LDA": {"a_b_c_A": [5.632, 4.884, 5.144]}, "gap_eV": {"r²SCAN+rVV10": 3.56, "r²SCAN": 3.5, "PBEsol": 2.99, "LDA": 3.0, "HSE06": 4.27}, "last_filled_and_first_empty_levels'_shifts_from_the_polar_phase_eV": {"HSE06": [-0.29, 0.24]}, "lowest_sites_found": [{"what": "anion vacancy", "bonded_sites": ["Hf", "Hf", "Sn"], "nearest_dopant_A": 2.0}]}}, "r²SCAN+rVV10_structure_of_the_polar_phase": {"cell_A": [[10.486, 0.0, 0.0], [0.0, 10.017, 0.0], [0.0, 0.0, 10.108]], "fractional_positions": {"Sn": "0.0066 0.9810 0.0004; 0.2324 0.5069 0.2550", "Hf": "0.0187 0.0110 0.4982; 0.9858 0.2380 0.2444; 0.9836 0.2417 0.7516; 0.0185 0.5139 0.0011; 0.0155 0.5048 0.5004; 0.9840 0.7394 0.2554; 0.9890 0.7394 0.7387; 0.2343 0.0104 0.2487; 0.2330 0.0111 0.7517; 0.2610 0.2401 0.9984; 0.2679 0.2397 0.4996; 0.2344 0.5088 0.7496; 0.2705 0.7419 0.0008; 0.2683 0.7439 0.5003; 0.5158 0.0119 0.9997; 0.5180 0.0106 0.4994; 0.4837 0.2432 0.2496; 0.4835 0.2431 0.7497; 0.5136 0.5081 0.9994; 0.5174 0.5087 0.5009; 0.4842 0.7427 0.2506; 0.4844 0.7432 0.7493; 0.7349 0.0128 0.2471; 0.7345 0.0130 0.7478; 0.7654 0.2444 0.9990; 0.7690 0.2419 0.4983; 0.7346 0.5071 0.2519; 0.7356 0.5116 0.7526; 0.7563 0.7422 0.0087; 0.7659 0.7438 0.5016", "O": "0.1313 0.1414 0.1230; 0.1197 0.1477 0.3733; 0.1334 0.1467 0.6232; 0.1162 0.1480 0.8732; 0.0675 0.4118 0.1795; 0.1850 0.4104 0.4350; 0.0662 0.4136 0.6816; 0.1844 0.4147 0.9303; 0.1362 0.6470 0.1266; 0.1179 0.6430 0.3765; 0.1338 0.6470 0.6243; 0.1145 0.6527 0.8757; 0.0679 0.9089 0.1968; 0.1876 0.9137 0.4348; 0.0668 0.9129 0.6819; 0.1949 0.9111 0.9320; 0.3829 0.1082 0.1236; 0.3696 0.1044 0.3743; 0.3842 0.1060 0.6249; 0.3662 0.1075 0.8745; 0.3157 0.3409 0.1821; 0.4356 0.3395 0.4319; 0.3166 0.3412 0.6805; 0.4326 0.3407 0.9302; 0.3873 0.6079 0.1240; 0.3660 0.6047 0.3723; 0.3843 0.6063 0.6235; 0.3663 0.6065 0.8734; 0.3196 0.8420 0.1815; 0.4365 0.8386 0.4323; 0.3171 0.8405 0.6818; 0.4404 0.8398 0.9311; 0.6317 0.1479 0.1236; 0.6191 0.1462 0.3731; 0.6336 0.1484 0.6234; 0.6124 0.1455 0.8744; 0.5672 0.4113 0.1805; 0.6841 0.4107 0.4304; 0.5678 0.4142 0.6834; 0.6852 0.4159 0.9310; 0.6332 0.6447 0.1277; 0.6168 0.6460 0.3768; 0.6356 0.6465 0.6272; 0.6149 0.6470 0.8775; 0.5697 0.9103 0.1781; 0.6862 0.9127 0.4307; 0.5676 0.9120 0.6801; 0.6937 0.9148 0.9321; 0.8802 0.1071 0.1206; 0.8704 0.1039 0.3718; 0.8845 0.1065 0.6213; 0.8549 0.1244 0.8646; 0.8185 0.3407 0.1809; 0.9353 0.3389 0.4270; 0.8172 0.3457 0.6748; 0.9310 0.3524 0.9267; 0.8829 0.6069 0.1254; 0.8657 0.6052 0.3772; 0.8846 0.6053 0.6255; 0.8681 0.6330 0.8772; 0.8181 0.8405 0.1826; 0.9370 0.8364 0.4379; 0.8199 0.8421 0.6849"}}, "notes_on_the_results": {"doubts": ["The cell that is listed as tetragonal is so only on average. It has distorted with the cell's own period, and only 50% of the Hf and Zr that could have eight bonds keep them. An undistorted tetragonal phase would lie higher."]}, "run_times": ["one phase's search with PET-MAD, and its r²SCAN+rVV10 relaxations in our DFT code, 3 runs (96 atoms): 221 to 1,006 s each on 4 vCPUs (AMD EPYC).", "one phase's search with PET-MAD, and its r²SCAN+rVV10 relaxations in our DFT code, 7 runs (96 atoms): 161 to 696 s each on 8 vCPUs (AMD EPYC).", "r²SCAN+rVV10 single points in our DFT code with a vacancy on each distinct site, and relaxations with steps from PET-MAD, 5 runs (95 atoms): 1,209 to 2,199 s each on 8 vCPUs (AMD EPYC).", "tighter r²SCAN+rVV10 relaxations of the phases in our DFT code, 5 runs (95 atoms): 63 to 157 s each on 8 vCPUs (AMD EPYC, Intel Xeon).", "r²SCAN+rVV10 single points in our DFT code, with a search for lower electronic states and Bader charges (95 atoms): 2,339 s on 8 vCPUs (Intel Xeon).", "the phases, bands and saddle relaxed again in r²SCAN, in our DFT code, with steps from PET-MAD (95 atoms): 1,725 s on 8 vCPUs (AMD EPYC).", "tighter r²SCAN relaxations of the phases in our DFT code (95 atoms): 284 s on 8 vCPUs (AMD EPYC).", "r²SCAN single points in our DFT code, with a search for lower electronic states (95 atoms): 713 s on 8 vCPUs (AMD EPYC).", "the phases, bands and saddle relaxed again in PBEsol, in our DFT code, with steps from PET-MAD (95 atoms): 1,809 s on 8 vCPUs (Intel Xeon).", "tighter PBEsol relaxations of the phases in our DFT code (95 atoms): 221 s on 8 vCPUs (AMD EPYC).", "PBEsol single points in our DFT code, with a search for lower electronic states (95 atoms): 295 s on 8 vCPUs (Intel Xeon).", "the phases, bands and saddle relaxed again in LDA, in our DFT code, with steps from PET-MAD (95 atoms): 1,997 s on 8 vCPUs (Intel Xeon).", "tighter LDA relaxations of the phases in our DFT code (95 atoms): 257 s on 8 vCPUs (Intel Xeon).", "LDA single points in our DFT code, with a search for lower electronic states (95 atoms): 282 s on 8 vCPUs (Intel Xeon).", "HSE06 single points in our DFT code, with a search for lower electronic states, 2 runs (95 atoms): 77 to 90 s each on one H100.", "r²SCAN+rVV10 single points in our DFT code, with a search for lower electronic states (95 atoms): 231 s on 16 vCPUs (Intel Xeon)."]}